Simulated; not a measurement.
{"material": "amorphous Zr₀.₇Y₀.₃O₁.₈₅ on GaN", "family": "amorphous insulators on GaN and silicon carbide", "design": {"channel": "GaN", "host": "Zr", "guest": "Y", "share": 0.3, "nitrogen": 0}, "what": "one periodic stack of amorphous Zr₀.₇Y₀.₃O₁.₈₅ and GaN(0001), with two interfaces", "formula": "Ga120Y12Zr28H18N120O83", "method": "Quenched from the melt with the learned potential PET-MAD, and partly relaxed in r²SCAN with the channel's inner planes held. The barriers use this stack's line-up, HSE06 edges for the channel, and dielectric-dependent PBE0 edges for the vibrating glass. The channel is two mirrored halves, whose backs are capped with hydrogen and face each other across a gap.", "check_against_measurements": {"summary": "Barriers for holes were compared with 18 photoemission values from three groups, mostly of simple oxides on GaN. A change of insulator within one group's values was 0.63 eV off, against 1.03 eV for predicting no change, but among the metal oxides alone it was hardly better than predicting no change. Barriers for electrons failed the same check (1.6 eV off, no better than no change), and oxynitrides, the interface's own dipole and the other properties are unchecked.", "properties": {"barrier for holes": {"bar": "missed, with an error in a change of 0.63 eV, where 0.5 was allowed and predicting no change gives 1.03", "least_change_taken_as_resolved": "0.65 eV"}}, "failed": {"barrier for electrons": "an error in a change of 1.63 eV, against a bar of 0.50 and 1.60 for predicting no change"}}, "known_limit": "Against 12 measured cases on GaN and SiC, ten of this method's conduction edges were within about 0.8 eV, as often high as low. MgO's was about 3 eV too low, and that of an oxide of Al and Ti 1.5 eV too high. So a change in the barrier for electrons between insulators was no better than predicting none.", "caveats": ["By our own rule, a cell is partly crystallised if its cations' strongest Bragg peak is over half a perfect crystal's. Glassy ones have 0.15 to 0.4 of it, and some lie between.", "The hybrid's gaps of these glasses can miss those of real films by about 2 eV either way. Silica's is 9.9 eV against a measured 8.9 (Afanas'ev and Stesmans, 2000), and MgO's barriers on GaN are 2.3 eV for holes and 0.1 for electrons, against a measured 1.2 and 2.8 (Supardan and colleagues, 2019)."], "against_photoemission": "This very pair wasn't compared. In the check's ZrO₂ on GaN, the insulator's conduction edge over the channel's valence edge is 0.32 eV below one group's measured value, and the barrier for holes is 0.75 eV above one group's measured value. This design may miss by another amount.", "quench_ps": 13.8, "partly_crystallised": false, "strongest_bragg_peak_of_the_cations": 0.445, "barriers_ev": {"electrons": 1.88, "holes": 0.743}, "r2scan_gap_at_one_k_point_ev": 2.371, "largest_force_left_ev_angstrom": 0.122, "structure_from_learned_potential": {"lattice_angstrom": [[9.567, 5.524, 0.0], [-9.567, 5.524, 0.0], [0.0, 0.0, 47.7]], "sites_fractional": [["Ga", 0.008, 0.5022, 0.5837], ["Ga", 0.1712, 0.8353, 0.5874], ["Ga", 0.0066, 0.004, 0.5894], ["Ga", 0.1703, 0.3345, 0.588], ["Ga", 0.3377, 0.6703, 0.591], ["Ga", 0.3397, 0.1697, 0.5849], ["Ga", 0.5057, 0.5044, 0.5893], ["Ga", 0.6759, 0.8355, 0.591], ["Ga", 0.4988, 0.9976, 0.5907], ["Ga", 0.6705, 0.3345, 0.5807], ["Ga", 0.8348, 0.6677, 0.5874], ["Ga", 0.8401, 0.1671, 0.5892], ["N", 0.1755, 0.6706, 0.5738], ["N", 0.3375, 0.0006, 0.5739], ["N", 0.1706, 0.1697, 0.574], ["N", 0.338, 0.5034, 0.5758], ["N", 0.5071, 0.834, 0.5768], ["N", 0.5073, 0.341, 0.5735], ["N", 0.67, 0.6689, 0.5749], ["N", 0.8381, 0.0014, 0.5754], ["N", 0.6693, 0.165, 0.5764], ["N", 0.8377, 0.5019, 0.5734], ["N", 0.0024, 0.8349, 0.5752], ["N", 0.0026, 0.3315, 0.5737], ["Ga", 0.1698, 0.6684, 0.5333], ["Ga", 0.334, 0.9993, 0.5335], ["Ga", 0.1658, 0.1667, 0.5335], ["Ga", 0.3339, 0.5011, 0.5346], ["Ga", 0.5011, 0.8326, 0.5352], ["Ga", 0.4996, 0.3352, 0.5325], ["Ga", 0.6666, 0.6675, 0.5341], ["Ga", 0.8337, 0.9992, 0.5345], ["Ga", 0.6667, 0.1636, 0.5337], ["Ga", 0.8349, 0.502, 0.5323], ["Ga", 0.0006, 0.8343, 0.5341], ["Ga", 0.0002, 0.3317, 0.5332], ["N", 0.0, 0.5, 0.5203], ["N", 0.1667, 0.8333, 0.5203], ["N", 0.0, 0.0, 0.5203], ["N", 0.1667, 0.3333, 0.5203], ["N", 0.3333, 0.6667, 0.5203], ["N", 0.3333, 0.1667, 0.5203], ["N", 0.5, 0.5, 0.5203], ["N", 0.6667, 0.8333, 0.5203], ["N", 0.5, 0.0, 0.5203], ["N", 0.6667, 0.3333, 0.5203], ["N", 0.8333, 0.6667, 0.5203], ["N", 0.8333, 0.1667, 0.5203], ["Ga", 0.0, 0.5, 0.4793], ["Ga", 0.1667, 0.8333, 0.4793], ["Ga", 0.0, 0.0, 0.4793], ["Ga", 0.1667, 0.3333, 0.4793], ["Ga", 0.3333, 0.6667, 0.4793], ["Ga", 0.3333, 0.1667, 0.4793], ["Ga", 0.5, 0.5, 0.4793], ["Ga", 0.6667, 0.8333, 0.4793], ["Ga", 0.5, 0.0, 0.4793], ["Ga", 0.6667, 0.3333, 0.4793], ["Ga", 0.8333, 0.6667, 0.4793], ["Ga", 0.8333, 0.1667, 0.4793], ["N", 0.1667, 0.6667, 0.4659], ["N", 0.3333, 1.0, 0.4659], ["N", 0.1667, 0.1667, 0.4659], ["N", 0.3333, 0.5, 0.4659], ["N", 0.5, 0.8333, 0.4659], ["N", 0.5, 0.3333, 0.4659], ["N", 0.6667, 0.6667, 0.4659], ["N", 0.8333, 1.0, 0.4659], ["N", 0.6667, 0.1667, 0.4659], ["N", 0.8333, 0.5, 0.4659], ["N", 0.0, 0.8333, 0.4659], ["N", 1.0, 0.3333, 0.4659], ["Ga", 0.1667, 0.6667, 0.4249], ["Ga", 0.3333, 1.0, 0.4249], ["Ga", 0.1667, 0.1667, 0.4249], ["Ga", 0.3333, 0.5, 0.4249], ["Ga", 0.5, 0.8333, 0.4249], ["Ga", 0.5, 0.3333, 0.4249], ["Ga", 0.6667, 0.6667, 0.4249], ["Ga", 0.8333, 1.0, 0.4249], ["Ga", 0.6667, 0.1667, 0.4249], ["Ga", 0.8333, 0.5, 0.4249], ["Ga", 0.0, 0.8333, 0.4249], ["Ga", 1.0, 0.3333, 0.4249], ["N", 0.0, 0.5, 0.4114], ["N", 0.1667, 0.8333, 0.4114], ["N", 0.0, 0.0, 0.4114], ["N", 0.1667, 0.3333, 0.4114], ["N", 0.3333, 0.6667, 0.4114], ["N", 0.3333, 0.1667, 0.4114], ["N", 0.5, 0.5, 0.4114], ["N", 0.6667, 0.8333, 0.4114], ["N", 0.5, 0.0, 0.4114], ["N", 0.6667, 0.3333, 0.4114], ["N", 0.8333, 0.6667, 0.4114], ["N", 0.8333, 0.1667, 0.4114], ["Ga", 0.0, 0.5, 0.3704], ["Ga", 0.1667, 0.8333, 0.3704], ["Ga", 0.0, 0.0, 0.3704], ["Ga", 0.1667, 0.3333, 0.3704], ["Ga", 0.3333, 0.6667, 0.3704], ["Ga", 0.3333, 0.1667, 0.3704], ["Ga", 0.5, 0.5, 0.3704], ["Ga", 0.6667, 0.8333, 0.3704], ["Ga", 0.5, 0.0, 0.3704], ["Ga", 0.6667, 0.3333, 0.3704], ["Ga", 0.8333, 0.6667, 0.3704], ["Ga", 0.8333, 0.1667, 0.3704], ["N", 0.1667, 0.6667, 0.357], ["N", 0.3333, 1.0, 0.357], ["N", 0.1667, 0.1667, 0.357], ["N", 0.3333, 0.5, 0.357], ["N", 0.5, 0.8333, 0.357], ["N", 0.5, 0.3333, 0.357], ["N", 0.6667, 0.6667, 0.357], ["N", 0.8333, 1.0, 0.357], ["N", 0.6667, 0.1667, 0.357], ["N", 0.8333, 0.5, 0.357], ["N", 0.0, 0.8333, 0.357], ["N", 1.0, 0.3333, 0.357], ["H", 0.3333, 1.0, 0.3356], ["H", 0.1667, 0.1667, 0.3356], ["H", 0.3333, 0.5, 0.3356], ["H", 0.5, 0.8333, 0.3356], ["H", 0.6667, 0.6667, 0.3356], ["H", 0.6667, 0.1667, 0.3356], ["H", 0.8333, 0.5, 0.3356], ["H", 0.0, 0.8333, 0.3356], ["H", 1.0, 0.3333, 0.3356], ["Ga", 0.9967, 0.4966, 0.0001], ["Ga", 0.1668, 0.8346, 0.999], ["Ga", 0.9983, 0.0003, 0.9989], ["Ga", 0.167, 0.3318, 0.9996], ["Ga", 0.3325, 0.6645, 0.0002], ["Ga", 0.3314, 0.1661, 0.0012], ["Ga", 0.4988, 0.4979, 0.9985], ["Ga", 0.6664, 0.8324, 0.9989], ["Ga", 0.4999, 0.9999, 0.0032], ["Ga", 0.6638, 0.33, 0.0011], ["Ga", 0.8337, 0.6671, 0.9998], ["Ga", 0.8331, 0.1662, 0.0005], ["N", 0.1658, 0.666, 0.0132], ["N", 0.3312, 0.9991, 0.014], ["N", 0.1637, 0.164, 0.0134], ["N", 0.3338, 0.4984, 0.0129], ["N", 0.4999, 0.8309, 0.0133], ["N", 0.4983, 0.3339, 0.0138], ["N", 0.6648, 0.6653, 0.0124], ["N", 0.8311, 0.9975, 0.0133], ["N", 0.6683, 0.1676, 0.0146], ["N", 0.8312, 0.4995, 0.0132], ["N", 0.9993, 0.8337, 0.0126], ["N", 0.0008, 0.3324, 0.0133], ["Ga", 0.1666, 0.6668, 0.0541], ["Ga", 0.3324, 0.9998, 0.0547], ["Ga", 0.1659, 0.1661, 0.0544], ["Ga", 0.3337, 0.4996, 0.0541], ["Ga", 0.5004, 0.8323, 0.0545], ["Ga", 0.4998, 0.3338, 0.0545], ["Ga", 0.6662, 0.6665, 0.0538], ["Ga", 0.8331, 0.9993, 0.0542], ["Ga", 0.6677, 0.1675, 0.0551], ["Ga", 0.8334, 0.5003, 0.0543], ["Ga", 0.0002, 0.8337, 0.0539], ["Ga", 0.0004, 0.3334, 0.0543], ["N", 0.0, 0.5, 0.0679], ["N", 0.1667, 0.8333, 0.0679], ["N", 0.0, 0.0, 0.0679], ["N", 0.1667, 0.3333, 0.0679], ["N", 0.3333, 0.6667, 0.0679], ["N", 0.3333, 0.1667, 0.0679], ["N", 0.5, 0.5, 0.0679], ["N", 0.6667, 0.8333, 0.0679], ["N", 0.5, 0.0, 0.0679], ["N", 0.6667, 0.3333, 0.0679], ["N", 0.8333, 0.6667, 0.0679], ["N", 0.8333, 0.1667, 0.0679], ["Ga", 0.0, 0.5, 0.1089], ["Ga", 0.1667, 0.8333, 0.1089], ["Ga", 0.0, 0.0, 0.1089], ["Ga", 0.1667, 0.3333, 0.1089], ["Ga", 0.3333, 0.6667, 0.1089], ["Ga", 0.3333, 0.1667, 0.1089], ["Ga", 0.5, 0.5, 0.1089], ["Ga", 0.6667, 0.8333, 0.1089], ["Ga", 0.5, 0.0, 0.1089], ["Ga", 0.6667, 0.3333, 0.1089], ["Ga", 0.8333, 0.6667, 0.1089], ["Ga", 0.8333, 0.1667, 0.1089], ["N", 0.1667, 0.6667, 0.1223], ["N", 0.3333, 1.0, 0.1223], ["N", 0.1667, 0.1667, 0.1223], ["N", 0.3333, 0.5, 0.1223], ["N", 0.5, 0.8333, 0.1223], ["N", 0.5, 0.3333, 0.1223], ["N", 0.6667, 0.6667, 0.1223], ["N", 0.8333, 1.0, 0.1223], ["N", 0.6667, 0.1667, 0.1223], ["N", 0.8333, 0.5, 0.1223], ["N", 0.0, 0.8333, 0.1223], ["N", 1.0, 0.3333, 0.1223], ["Ga", 0.1667, 0.6667, 0.1633], ["Ga", 0.3333, 1.0, 0.1633], ["Ga", 0.1667, 0.1667, 0.1633], ["Ga", 0.3333, 0.5, 0.1633], ["Ga", 0.5, 0.8333, 0.1633], ["Ga", 0.5, 0.3333, 0.1633], ["Ga", 0.6667, 0.6667, 0.1633], ["Ga", 0.8333, 1.0, 0.1633], ["Ga", 0.6667, 0.1667, 0.1633], ["Ga", 0.8333, 0.5, 0.1633], ["Ga", 0.0, 0.8333, 0.1633], ["Ga", 1.0, 0.3333, 0.1633], ["N", 0.0, 0.5, 0.1768], ["N", 0.1667, 0.8333, 0.1768], ["N", 0.0, 0.0, 0.1768], ["N", 0.1667, 0.3333, 0.1768], ["N", 0.3333, 0.6667, 0.1768], ["N", 0.3333, 0.1667, 0.1768], ["N", 0.5, 0.5, 0.1768], ["N", 0.6667, 0.8333, 0.1768], ["N", 0.5, 0.0, 0.1768], ["N", 0.6667, 0.3333, 0.1768], ["N", 0.8333, 0.6667, 0.1768], ["N", 0.8333, 0.1667, 0.1768], ["Ga", 0.0, 0.5, 0.2178], ["Ga", 0.1667, 0.8333, 0.2178], ["Ga", 0.0, 0.0, 0.2178], ["Ga", 0.1667, 0.3333, 0.2178], ["Ga", 0.3333, 0.6667, 0.2178], ["Ga", 0.3333, 0.1667, 0.2178], ["Ga", 0.5, 0.5, 0.2178], ["Ga", 0.6667, 0.8333, 0.2178], ["Ga", 0.5, 0.0, 0.2178], ["Ga", 0.6667, 0.3333, 0.2178], ["Ga", 0.8333, 0.6667, 0.2178], ["Ga", 0.8333, 0.1667, 0.2178], ["N", 0.1667, 0.6667, 0.2312], ["N", 0.3333, 1.0, 0.2312], ["N", 0.1667, 0.1667, 0.2312], ["N", 0.3333, 0.5, 0.2312], ["N", 0.5, 0.8333, 0.2312], ["N", 0.5, 0.3333, 0.2312], ["N", 0.6667, 0.6667, 0.2312], ["N", 0.8333, 1.0, 0.2312], ["N", 0.6667, 0.1667, 0.2312], ["N", 0.8333, 0.5, 0.2312], ["N", 0.0, 0.8333, 0.2312], ["N", 1.0, 0.3333, 0.2312], ["H", 0.3333, 1.0, 0.2526], ["H", 0.1667, 0.1667, 0.2526], ["H", 0.3333, 0.5, 0.2526], ["H", 0.5, 0.8333, 0.2526], ["H", 0.6667, 0.6667, 0.2526], ["H", 0.6667, 0.1667, 0.2526], ["H", 0.8333, 0.5, 0.2526], ["H", 0.0, 0.8333, 0.2526], ["H", 1.0, 0.3333, 0.2526], ["O", 0.0996, 0.0162, 0.8379], ["Zr", 0.9462, 0.4735, 0.8811], ["O", 0.5016, 0.5369, 0.8001], ["Zr", 0.8405, 0.5357, 0.7068], ["O", 0.8163, 0.0049, 0.9126], ["O", 0.2495, 0.8794, 0.8562], ["O", 0.9909, 0.2032, 0.7366], ["O", 0.6574, 0.4906, 0.6859], ["O", 0.4975, 0.3142, 0.9165], ["O", 0.1464, 0.7317, 0.677], ["Zr", 0.3399, 0.8573, 0.6573], ["O", 0.2755, 0.3572, 0.8446], ["O", 0.8685, 0.7196, 0.8043], ["O", 0.9209, 0.6306, 0.86], ["O", 0.7878, 0.3085, 0.861], ["O", 0.8243, 0.6383, 0.6258], ["Zr", 0.2241, 0.1226, 0.6505], ["O", 0.8636, 0.1726, 0.628], ["O", 0.1674, 0.438, 0.6773], ["O", 0.5005, 0.6113, 0.6797], ["O", 0.3524, 0.0191, 0.9049], ["Zr", 0.1216, 0.2143, 0.8216], ["Zr", 0.4665, 0.129, 0.9381], ["O", 0.6426, 0.1566, 0.9158], ["Zr", 0.3189, 0.3124, 0.9337], ["O", 0.9149, 0.109, 0.8327], ["Zr", 0.6768, 0.486, 0.9382], ["Y", 0.7739, 0.1671, 0.7122], ["Zr", 0.6634, 0.011, 0.9379], ["Y", 0.0003, 0.2017, 0.9316], ["O", 0.1863, 0.0881, 0.7303], ["O", 0.7449, 0.8741, 0.7906], ["Zr", 0.477, 0.3807, 0.8229], ["O", 0.2649, 0.8926, 0.7304], ["Y", 0.6769, 0.6489, 0.7753], ["O", 0.3038, 0.3012, 0.6751], ["Y", 0.2931, 0.0125, 0.8171], ["O", 0.9551, 0.8283, 0.9025], ["O", 0.1626, 0.8133, 0.6256], ["O", 0.4993, 0.4933, 0.9584], ["O", 0.6639, 0.8328, 0.9587], ["O", 0.6082, 0.1987, 0.7319], ["Zr", 0.8483, 0.0037, 0.6567], ["Zr", 0.0346, 0.3991, 0.7584], ["O", 0.188, 0.5867, 0.7495], ["O", 0.8292, 0.1554, 0.962], ["O", 0.2902, 0.2157, 0.7999], ["O", 0.999, 0.4991, 0.9616], ["Y", 0.4925, 0.4646, 0.7171], ["O", 0.1703, 0.3528, 0.6268], ["O", 0.3235, 0.4672, 0.9115], ["O", 0.3328, 0.6653, 0.631], ["O", 0.9786, 0.9945, 0.9601], ["O", 0.0078, 0.5018, 0.6219], ["Zr", 0.5962, 0.8145, 0.7037], ["Y", 0.4799, 0.6658, 0.9281], ["O", 0.7227, 0.839, 0.6287], ["Zr", 0.4017, 0.0979, 0.741], ["O", 0.41, 0.7012, 0.8733], ["O", 0.941, 0.4966, 0.7795], ["O", 0.1362, 0.6144, 0.9034], ["Y", 0.1553, 0.9826, 0.8836], ["Zr", 0.9978, 0.3578, 0.6501], ["O", 0.045, 0.0503, 0.6808], ["O", 0.0735, 0.5102, 0.8474], ["O", 0.5751, 0.03, 0.8633], ["Zr", 0.7239, 0.3499, 0.7659], ["O", 0.4221, 0.2899, 0.7488], ["Zr", 0.8419, 0.0531, 0.7685], ["O", 0.8186, 0.6674, 0.9602], ["Y", 0.5837, 0.2554, 0.876], ["Y", 0.0015, 0.6234, 0.819], ["O", 0.0214, 0.059, 0.7841], ["Zr", 0.7622, 0.6472, 0.875], ["Zr", 0.8509, 0.8421, 0.9347], ["O", 0.3242, 0.6542, 0.9611], ["O", 0.9397, 0.2072, 0.6803], ["Zr", 0.1436, 0.7334, 0.7551], ["O", 0.4156, 0.0564, 0.7785], ["O", 0.694, 0.0074, 0.6794], ["O", 0.9818, 0.706, 0.731], ["O", 0.5154, 0.0173, 0.9648], ["O", 0.1254, 0.3313, 0.787], ["O", 0.3393, 0.1715, 0.9623], ["O", 0.1628, 0.7955, 0.7947], ["Zr", 0.3419, 0.5075, 0.6515], ["O", 0.8136, 0.2171, 0.7729], ["O", 0.6727, 0.6591, 0.9137], ["Zr", 0.0005, 0.6506, 0.6475], ["O", 0.7828, 0.4863, 0.9041], ["O", 0.2846, 0.0078, 0.6722], ["O", 0.9037, 0.4558, 0.6715], ["O", 0.7596, 0.8209, 0.6815], ["O", 0.5826, 0.6722, 0.7348], ["O", 0.5139, 0.5248, 0.6283], ["Zr", 0.2165, 0.2297, 0.7603], ["Zr", 0.8919, 0.8952, 0.8203], ["O", 0.3634, 0.1939, 0.622], ["O", 0.7083, 0.4991, 0.7424], ["O", 0.1757, 0.3159, 0.9612], ["O", 0.783, 0.8143, 0.8548], ["O", 0.1701, 0.8262, 0.9605], ["O", 0.637, 0.3816, 0.7982], ["O", 0.8854, 0.3952, 0.7278], ["O", 0.4304, 0.8184, 0.6893], ["O", 0.6451, 0.3258, 0.9625], ["O", 0.4275, 0.1891, 0.8443], ["Y", 0.0971, 0.8877, 0.7012], ["O", 0.0315, 0.027, 0.6278], ["Zr", 0.1579, 0.6573, 0.9442], ["Zr", 0.4052, 0.8759, 0.879], ["Zr", 0.6931, 0.6471, 0.6572], ["O", 0.1668, 0.1625, 0.9104], ["O", 0.4866, 0.8617, 0.9184], ["O", 0.6052, 0.4705, 0.8577], ["Zr", 0.1272, 0.2524, 0.6996], ["Y", 0.2397, 0.497, 0.8718], ["O", 0.9892, 0.311, 0.8936], ["Y", 0.8022, 0.1223, 0.8689], ["O", 0.2578, 0.3802, 0.7306], ["O", 0.4732, 0.9731, 0.6279], ["O", 0.7176, 0.9709, 0.7348], ["O", 0.9002, 0.7031, 0.6775]]}, "structure_after_r2scan": {"lattice_angstrom": [[9.567, 5.524, 0.0], [-9.567, 5.524, 0.0], [0.0, 0.0, 47.7]], "sites_fractional": [["Ga", 0.0055, 0.5022, 0.5841], ["Ga", 0.1682, 0.8343, 0.5877], ["Ga", 0.0041, 0.0035, 0.5897], ["Ga", 0.1676, 0.334, 0.5884], ["Ga", 0.3351, 0.67, 0.591], ["Ga", 0.3368, 0.1692, 0.5857], ["Ga", 0.5027, 0.5043, 0.5896], ["Ga", 0.6734, 0.8353, 0.5913], ["Ga", 0.4957, 0.997, 0.591], ["Ga", 0.6687, 0.3347, 0.5813], ["Ga", 0.8316, 0.6671, 0.5877], ["Ga", 0.8373, 0.1663, 0.5893], ["N", 0.1731, 0.6702, 0.5739], ["N", 0.3347, 0.0005, 0.5742], ["N", 0.1682, 0.1694, 0.5742], ["N", 0.3353, 0.5029, 0.5759], ["N", 0.5047, 0.834, 0.5769], ["N", 0.505, 0.3404, 0.5739], ["N", 0.6671, 0.6685, 0.575], ["N", 0.8363, 0.0012, 0.5755], ["N", 0.6668, 0.1648, 0.5763], ["N", 0.8356, 0.502, 0.5734], ["N", 0.9997, 0.8342, 0.5752], ["N", 0.0004, 0.3315, 0.574], ["Ga", 0.1695, 0.6684, 0.5335], ["Ga", 0.3337, 0.9994, 0.5338], ["Ga", 0.1656, 0.1668, 0.5338], ["Ga", 0.3335, 0.501, 0.5347], ["Ga", 0.5008, 0.8327, 0.5354], ["Ga", 0.4992, 0.3351, 0.5329], ["Ga", 0.6663, 0.6675, 0.5343], ["Ga", 0.8336, 0.9992, 0.5346], ["Ga", 0.6664, 0.1637, 0.5339], ["Ga", 0.8346, 0.502, 0.5325], ["Ga", 0.0003, 0.8343, 0.5343], ["Ga", 0.0002, 0.3319, 0.5335], ["N", 0.0, 0.5, 0.5203], ["N", 0.1667, 0.8333, 0.5203], ["N", 0.0, 0.0, 0.5203], ["N", 0.1667, 0.3333, 0.5203], ["N", 0.3333, 0.6667, 0.5203], ["N", 0.3333, 0.1667, 0.5203], ["N", 0.5, 0.5, 0.5203], ["N", 0.6667, 0.8333, 0.5203], ["N", 0.5, 0.0, 0.5203], ["N", 0.6667, 0.3333, 0.5203], ["N", 0.8333, 0.6667, 0.5203], ["N", 0.8333, 0.1667, 0.5203], ["Ga", 0.0, 0.5, 0.4793], ["Ga", 0.1667, 0.8333, 0.4793], ["Ga", 0.0, 0.0, 0.4793], ["Ga", 0.1667, 0.3333, 0.4793], ["Ga", 0.3333, 0.6667, 0.4793], ["Ga", 0.3333, 0.1667, 0.4793], ["Ga", 0.5, 0.5, 0.4793], ["Ga", 0.6667, 0.8333, 0.4793], ["Ga", 0.5, 0.0, 0.4793], ["Ga", 0.6667, 0.3333, 0.4793], ["Ga", 0.8333, 0.6667, 0.4793], ["Ga", 0.8333, 0.1667, 0.4793], ["N", 0.1667, 0.6667, 0.4659], ["N", 0.3333, 1.0, 0.4659], ["N", 0.1667, 0.1667, 0.4659], ["N", 0.3333, 0.5, 0.4659], ["N", 0.5, 0.8333, 0.4659], ["N", 0.5, 0.3333, 0.4659], ["N", 0.6667, 0.6667, 0.4659], ["N", 0.8333, 1.0, 0.4659], ["N", 0.6667, 0.1667, 0.4659], ["N", 0.8333, 0.5, 0.4659], ["N", 0.0, 0.8333, 0.4659], ["N", 1.0, 0.3333, 0.4659], ["Ga", 0.1667, 0.6667, 0.4249], ["Ga", 0.3333, 1.0, 0.4249], ["Ga", 0.1667, 0.1667, 0.4249], ["Ga", 0.3333, 0.5, 0.4249], ["Ga", 0.5, 0.8333, 0.4249], ["Ga", 0.5, 0.3333, 0.4249], ["Ga", 0.6667, 0.6667, 0.4249], ["Ga", 0.8333, 1.0, 0.4249], ["Ga", 0.6667, 0.1667, 0.4249], ["Ga", 0.8333, 0.5, 0.4249], ["Ga", 0.0, 0.8333, 0.4249], ["Ga", 1.0, 0.3333, 0.4249], ["N", 0.0, 0.5, 0.4114], ["N", 0.1667, 0.8333, 0.4114], ["N", 0.0, 0.0, 0.4114], ["N", 0.1667, 0.3333, 0.4114], ["N", 0.3333, 0.6667, 0.4114], ["N", 0.3333, 0.1667, 0.4114], ["N", 0.5, 0.5, 0.4114], ["N", 0.6667, 0.8333, 0.4114], ["N", 0.5, 0.0, 0.4114], ["N", 0.6667, 0.3333, 0.4114], ["N", 0.8333, 0.6667, 0.4114], ["N", 0.8333, 0.1667, 0.4114], ["Ga", 0.0, 0.5, 0.3704], ["Ga", 0.1667, 0.8333, 0.3704], ["Ga", 0.0, 0.0, 0.3704], ["Ga", 0.1667, 0.3333, 0.3704], ["Ga", 0.3333, 0.6667, 0.3704], ["Ga", 0.3333, 0.1667, 0.3704], ["Ga", 0.5, 0.5, 0.3704], ["Ga", 0.6667, 0.8333, 0.3704], ["Ga", 0.5, 0.0, 0.3704], ["Ga", 0.6667, 0.3333, 0.3704], ["Ga", 0.8333, 0.6667, 0.3704], ["Ga", 0.8333, 0.1667, 0.3704], ["N", 0.1667, 0.6667, 0.357], ["N", 0.3333, 1.0, 0.357], ["N", 0.1667, 0.1667, 0.357], ["N", 0.3333, 0.5, 0.357], ["N", 0.5, 0.8333, 0.357], ["N", 0.5, 0.3333, 0.357], ["N", 0.6667, 0.6667, 0.357], ["N", 0.8333, 1.0, 0.357], ["N", 0.6667, 0.1667, 0.357], ["N", 0.8333, 0.5, 0.357], ["N", 0.0, 0.8333, 0.357], ["N", 1.0, 0.3333, 0.357], ["H", 0.3333, 1.0, 0.3356], ["H", 0.1667, 0.1667, 0.3356], ["H", 0.3333, 0.5, 0.3356], ["H", 0.5, 0.8333, 0.3356], ["H", 0.6667, 0.6667, 0.3356], ["H", 0.6667, 0.1667, 0.3356], ["H", 0.8333, 0.5, 0.3356], ["H", 0.0, 0.8333, 0.3356], ["H", 1.0, 0.3333, 0.3356], ["Ga", 0.9957, 0.4963, 0.0003], ["Ga", 0.1654, 0.8342, 0.9992], ["Ga", 0.9964, 0.9997, 0.9988], ["Ga", 0.1647, 0.3308, 1.0], ["Ga", 0.3312, 0.6639, 0.0], ["Ga", 0.3297, 0.1656, 0.0014], ["Ga", 0.4965, 0.4974, 0.9985], ["Ga", 0.6642, 0.8319, 0.9986], ["Ga", 0.4984, 0.0001, 0.0034], ["Ga", 0.6624, 0.3301, 0.001], ["Ga", 0.8319, 0.6669, 0.9995], ["Ga", 0.8313, 0.1657, 0.0006], ["N", 0.1648, 0.6656, 0.0133], ["N", 0.33, 0.999, 0.0142], ["N", 0.162, 0.1632, 0.0136], ["N", 0.3321, 0.4978, 0.013], ["N", 0.4985, 0.8307, 0.0133], ["N", 0.4968, 0.3336, 0.0139], ["N", 0.6631, 0.6651, 0.0124], ["N", 0.8293, 0.997, 0.0133], ["N", 0.6673, 0.168, 0.0147], ["N", 0.8303, 0.4997, 0.0131], ["N", 0.998, 0.8333, 0.0126], ["N", 0.999, 0.3317, 0.0135], ["Ga", 0.1666, 0.6668, 0.0541], ["Ga", 0.3321, 0.9996, 0.0548], ["Ga", 0.1655, 0.1659, 0.0543], ["Ga", 0.3335, 0.4996, 0.054], ["Ga", 0.5002, 0.8323, 0.0544], ["Ga", 0.4997, 0.334, 0.0544], ["Ga", 0.6659, 0.6664, 0.0537], ["Ga", 0.8328, 0.9993, 0.054], ["Ga", 0.6677, 0.1676, 0.0551], ["Ga", 0.8332, 0.5004, 0.0542], ["Ga", 0.9998, 0.8336, 0.0538], ["Ga", 0.0002, 0.3332, 0.0543], ["N", 0.0, 0.5, 0.0679], ["N", 0.1667, 0.8333, 0.0679], ["N", 0.0, 0.0, 0.0679], ["N", 0.1667, 0.3333, 0.0679], ["N", 0.3333, 0.6667, 0.0679], ["N", 0.3333, 0.1667, 0.0679], ["N", 0.5, 0.5, 0.0679], ["N", 0.6667, 0.8333, 0.0679], ["N", 0.5, 0.0, 0.0679], ["N", 0.6667, 0.3333, 0.0679], ["N", 0.8333, 0.6667, 0.0679], ["N", 0.8333, 0.1667, 0.0679], ["Ga", 0.0, 0.5, 0.1089], ["Ga", 0.1667, 0.8333, 0.1089], ["Ga", 0.0, 0.0, 0.1089], ["Ga", 0.1667, 0.3333, 0.1089], ["Ga", 0.3333, 0.6667, 0.1089], ["Ga", 0.3333, 0.1667, 0.1089], ["Ga", 0.5, 0.5, 0.1089], ["Ga", 0.6667, 0.8333, 0.1089], ["Ga", 0.5, 0.0, 0.1089], ["Ga", 0.6667, 0.3333, 0.1089], ["Ga", 0.8333, 0.6667, 0.1089], ["Ga", 0.8333, 0.1667, 0.1089], ["N", 0.1667, 0.6667, 0.1223], ["N", 0.3333, 1.0, 0.1223], ["N", 0.1667, 0.1667, 0.1223], ["N", 0.3333, 0.5, 0.1223], ["N", 0.5, 0.8333, 0.1223], ["N", 0.5, 0.3333, 0.1223], ["N", 0.6667, 0.6667, 0.1223], ["N", 0.8333, 1.0, 0.1223], ["N", 0.6667, 0.1667, 0.1223], ["N", 0.8333, 0.5, 0.1223], ["N", 0.0, 0.8333, 0.1223], ["N", 1.0, 0.3333, 0.1223], ["Ga", 0.1667, 0.6667, 0.1633], ["Ga", 0.3333, 1.0, 0.1633], ["Ga", 0.1667, 0.1667, 0.1633], ["Ga", 0.3333, 0.5, 0.1633], ["Ga", 0.5, 0.8333, 0.1633], ["Ga", 0.5, 0.3333, 0.1633], ["Ga", 0.6667, 0.6667, 0.1633], ["Ga", 0.8333, 1.0, 0.1633], ["Ga", 0.6667, 0.1667, 0.1633], ["Ga", 0.8333, 0.5, 0.1633], ["Ga", 0.0, 0.8333, 0.1633], ["Ga", 1.0, 0.3333, 0.1633], ["N", 0.0, 0.5, 0.1768], ["N", 0.1667, 0.8333, 0.1768], ["N", 0.0, 0.0, 0.1768], ["N", 0.1667, 0.3333, 0.1768], ["N", 0.3333, 0.6667, 0.1768], ["N", 0.3333, 0.1667, 0.1768], ["N", 0.5, 0.5, 0.1768], ["N", 0.6667, 0.8333, 0.1768], ["N", 0.5, 0.0, 0.1768], ["N", 0.6667, 0.3333, 0.1768], ["N", 0.8333, 0.6667, 0.1768], ["N", 0.8333, 0.1667, 0.1768], ["Ga", 0.0, 0.5, 0.2178], ["Ga", 0.1667, 0.8333, 0.2178], ["Ga", 0.0, 0.0, 0.2178], ["Ga", 0.1667, 0.3333, 0.2178], ["Ga", 0.3333, 0.6667, 0.2178], ["Ga", 0.3333, 0.1667, 0.2178], ["Ga", 0.5, 0.5, 0.2178], ["Ga", 0.6667, 0.8333, 0.2178], ["Ga", 0.5, 0.0, 0.2178], ["Ga", 0.6667, 0.3333, 0.2178], ["Ga", 0.8333, 0.6667, 0.2178], ["Ga", 0.8333, 0.1667, 0.2178], ["N", 0.1667, 0.6667, 0.2312], ["N", 0.3333, 1.0, 0.2312], ["N", 0.1667, 0.1667, 0.2312], ["N", 0.3333, 0.5, 0.2312], ["N", 0.5, 0.8333, 0.2312], ["N", 0.5, 0.3333, 0.2312], ["N", 0.6667, 0.6667, 0.2312], ["N", 0.8333, 1.0, 0.2312], ["N", 0.6667, 0.1667, 0.2312], ["N", 0.8333, 0.5, 0.2312], ["N", 0.0, 0.8333, 0.2312], ["N", 1.0, 0.3333, 0.2312], ["H", 0.3333, 1.0, 0.2526], ["H", 0.1667, 0.1667, 0.2526], ["H", 0.3333, 0.5, 0.2526], ["H", 0.5, 0.8333, 0.2526], ["H", 0.6667, 0.6667, 0.2526], ["H", 0.6667, 0.1667, 0.2526], ["H", 0.8333, 0.5, 0.2526], ["H", 0.0, 0.8333, 0.2526], ["H", 1.0, 0.3333, 0.2526], ["O", 0.0855, 0.0111, 0.8381], ["Zr", 0.9355, 0.4736, 0.8814], ["O", 0.4836, 0.5363, 0.8015], ["Zr", 0.8292, 0.5323, 0.7074], ["O", 0.8103, 0.0069, 0.9127], ["O", 0.2409, 0.8771, 0.8566], ["O", 0.9762, 0.1974, 0.7371], ["O", 0.648, 0.488, 0.6859], ["O", 0.4903, 0.3123, 0.917], ["O", 0.1375, 0.7315, 0.6773], ["Zr", 0.3305, 0.8586, 0.6574], ["O", 0.2591, 0.3524, 0.8448], ["O", 0.8529, 0.713, 0.8047], ["O", 0.909, 0.6275, 0.8599], ["O", 0.7766, 0.3071, 0.8616], ["O", 0.8158, 0.6361, 0.6259], ["Zr", 0.2151, 0.1257, 0.6512], ["O", 0.8556, 0.1709, 0.6281], ["O", 0.1573, 0.4381, 0.6771], ["O", 0.4928, 0.6091, 0.6797], ["O", 0.3452, 0.0189, 0.9048], ["Zr", 0.1052, 0.2077, 0.8218], ["Zr", 0.4592, 0.1262, 0.9383], ["O", 0.636, 0.1557, 0.9161], ["Zr", 0.3126, 0.3113, 0.9343], ["O", 0.899, 0.1034, 0.8328], ["Zr", 0.6691, 0.4857, 0.9385], ["Y", 0.758, 0.1618, 0.7131], ["Zr", 0.6584, 0.0113, 0.9383], ["Y", 0.9956, 0.2045, 0.9314], ["O", 0.1702, 0.077, 0.7321], ["O", 0.7298, 0.8663, 0.7908], ["Zr", 0.4584, 0.3789, 0.8239], ["O", 0.2555, 0.8894, 0.7305], ["Y", 0.6589, 0.6389, 0.7761], ["O", 0.2951, 0.3027, 0.6764], ["Y", 0.2812, 0.0094, 0.8176], ["O", 0.9474, 0.8288, 0.9024], ["O", 0.1543, 0.8106, 0.6257], ["O", 0.4932, 0.4917, 0.9586], ["O", 0.6586, 0.833, 0.9586], ["O", 0.5927, 0.1948, 0.7319], ["Zr", 0.8379, 0.0028, 0.6575], ["Zr", 0.0159, 0.3926, 0.7593], ["O", 0.1703, 0.5803, 0.7513], ["O", 0.8246, 0.1551, 0.9622], ["O", 0.2747, 0.2117, 0.8001], ["O", 0.0004, 0.4987, 0.9618], ["Y", 0.4779, 0.4567, 0.7168], ["O", 0.1636, 0.3499, 0.6272], ["O", 0.3095, 0.4629, 0.9124], ["O", 0.3251, 0.6633, 0.6307], ["O", 0.9735, 0.9915, 0.9602], ["O", 0.9992, 0.5005, 0.6221], ["Zr", 0.584, 0.8086, 0.7042], ["Y", 0.4714, 0.6664, 0.9264], ["O", 0.7166, 0.8396, 0.6291], ["Zr", 0.3882, 0.0944, 0.742], ["O", 0.4009, 0.6968, 0.8769], ["O", 0.919, 0.4846, 0.7809], ["O", 0.1258, 0.6131, 0.9036], ["Y", 0.148, 0.9834, 0.8835], ["Zr", 0.9872, 0.3563, 0.6503], ["O", 0.0355, 0.0526, 0.6813], ["O", 0.0635, 0.5098, 0.8478], ["O", 0.5645, 0.0269, 0.8636], ["Zr", 0.7054, 0.3443, 0.7667], ["O", 0.4059, 0.2855, 0.749], ["Zr", 0.825, 0.0461, 0.7691], ["O", 0.8138, 0.6669, 0.9602], ["Y", 0.571, 0.2528, 0.8762], ["Y", 0.9883, 0.6192, 0.819], ["O", 0.0048, 0.0522, 0.7845], ["Zr", 0.7506, 0.6442, 0.875], ["Zr", 0.8445, 0.8419, 0.9346], ["O", 0.3219, 0.6532, 0.9611], ["O", 0.9266, 0.2079, 0.6809], ["Zr", 0.1341, 0.7331, 0.7554], ["O", 0.4085, 0.0575, 0.7795], ["O", 0.6834, 0.0038, 0.68], ["O", 0.9707, 0.7029, 0.7314], ["O", 0.5122, 0.02, 0.9653], ["O", 0.1064, 0.3232, 0.7875], ["O", 0.3341, 0.1697, 0.9627], ["O", 0.1481, 0.7937, 0.7949], ["Zr", 0.3341, 0.5083, 0.6518], ["O", 0.7928, 0.2081, 0.7723], ["O", 0.6653, 0.6592, 0.9139], ["Zr", 0.9913, 0.6494, 0.648], ["O", 0.7736, 0.4865, 0.9042], ["O", 0.2736, 0.0079, 0.6724], ["O", 0.8953, 0.4561, 0.6716], ["O", 0.7507, 0.8191, 0.6821], ["O", 0.5677, 0.664, 0.7349], ["O", 0.5056, 0.5247, 0.6284], ["Zr", 0.1991, 0.2226, 0.7607], ["Zr", 0.8769, 0.8894, 0.8204], ["O", 0.3547, 0.1951, 0.6227], ["O", 0.6947, 0.4939, 0.7424], ["O", 0.1685, 0.3124, 0.9617], ["O", 0.769, 0.8101, 0.8551], ["O", 0.1696, 0.8264, 0.9609], ["O", 0.618, 0.3828, 0.7981], ["O", 0.8713, 0.3903, 0.7281], ["O", 0.4196, 0.813, 0.6886], ["O", 0.6425, 0.3277, 0.9626], ["O", 0.4109, 0.186, 0.8452], ["Y", 0.0856, 0.8864, 0.7016], ["O", 0.0262, 0.0261, 0.628], ["Zr", 0.1564, 0.6578, 0.9441], ["Zr", 0.3957, 0.8746, 0.8799], ["Zr", 0.6857, 0.6459, 0.6576], ["O", 0.1598, 0.161, 0.911], ["O", 0.476, 0.8648, 0.9196], ["O", 0.5909, 0.4682, 0.8583], ["Zr", 0.1141, 0.2543, 0.7], ["Y", 0.2257, 0.4922, 0.8726], ["O", 0.9823, 0.3118, 0.8934], ["Y", 0.7914, 0.1212, 0.8694], ["O", 0.2417, 0.3753, 0.7312], ["O", 0.4662, 0.9737, 0.6281], ["O", 0.7017, 0.9638, 0.7353], ["O", 0.8901, 0.7012, 0.6778]]}, "definitions": "The barrier for holes is the channel's valence edge less the insulator's, and that for electrons is the insulator's conduction edge less the channel's. By our own rule, the glass's valence edge passes over one filled level for every 20 anions, which in oxides usually puts it 0.2 to 0.7 eV under the highest, and with nitrogen can put it further. Its conduction edge passes over up to as many empty levels that are spread over fewer than ten atoms.", "run_times": ["r²SCAN and HSE06 on the channel's crystal (4 atoms): 11 s on 16 vCPUs (Intel Xeon).", "melt, quench and vibrations of the glass with PET-MAD, 6 runs (97 atoms): 1,928 to 1,986 s each on 4 vCPUs (AMD EPYC).", "r²SCAN relaxation of the glass in the DFT code, 6 runs (97 atoms): 87 to 364 s each on 16 vCPUs (AMD EPYC, Intel Xeon).", "levels of the glass in the DFT code, once with HSE06 and twice with dielectric-dependent PBE0, 6 runs (97 atoms): 186 to 723 s each on 16 vCPUs (AMD EPYC, Intel Xeon).", "melt and quench of the insulator on the channel with PET-MAD, 10 runs (291 atoms): 1,089 to 2,167 s each on 16 vCPUs (AMD EPYC).", "r²SCAN relaxation of the stack in the DFT code, 10 runs (381 atoms): 472 to 1,121 s each on 16 vCPUs (Intel Xeon)."]}